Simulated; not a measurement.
{"material": "amorphous C₆₁H₃₉ at 1.629 g/cm³", "nominal_atomic_percent": {"C": 61.0, "H": 39.0}, "how_its_cells_were_made": "Learned potentials (NEPs) cooled 6 melts of about 138 atoms (starting temperature 4000 K) at 8.8 to 140 K/ps, at the stated density. Of several coolings of each, the amorphous one of lowest energy was annealed by the learned potential PET-MAD. The amorphous ones were 6 from NEP89. VASP, in r²SCAN+rVV10 without spin, then relaxed each glass's atoms at 0 K. Springs hindered gas molecules from forming while it was hot. The density is an input. So fast a quench leaves far more dangling bonds than a real film has, and the composition may really crystallise or unmix.", "remarks": ["Some of these results are doubtful; see the notes after them."], "cell": "Number 4 of 5. One cell's values scatter about the glass's.", "atoms_in_the_cell": {"C": 85, "H": 54}, "structure": {"method": "A learned potential's quench, last relaxed in r²SCAN+rVV10 by our DFT code.", "cubic_cell_side_angstrom": 10.311, "positions_angstrom": {"C": [[3.13, 8.7, 0.24], [3.63, 2.13, 2.69], [0.17, 1.71, 7.65], [8.69, 8.93, 1.66], [7.55, 4.34, 0.52], [0.83, 3.44, 0.49], [4.42, 1.36, 4.87], [4.42, 5.67, 6.07], [7.7, 3.88, 2.97], [7.21, 4.56, 1.86], [0.74, 7.18, 5.41], [4.94, 4.51, 5.3], [4.43, 1.13, 2.09], [3.94, 4.68, 9.97], [2.01, 1.3, 0.24], [10.14, 9.61, 9.17], [1.59, 2.39, 5.85], [3.45, 0.65, 5.6], [0.98, 0.36, 2.4], [3.56, 1.64, 8.77], [2.17, 1.12, 5.89], [1.19, 6.27, 4.48], [0.86, 9.49, 3.06], [5.84, 1.51, 10.3], [5.86, 9.4, 2.52], [6.81, 8.69, 3.28], [9.3, 1.48, 8.27], [9.11, 0.42, 9.2], [4.59, 2.95, 7.07], [1.81, 9.07, 0.77], [0.43, 4.56, 1.2], [6.97, 3.02, 8.93], [8.11, 0.36, 10.13], [6.26, 10.09, 5.13], [7.77, 7.96, 2.4], [7.72, 3.93, 5.5], [5.47, 0.56, 4.31], [7.78, 9.35, 0.48], [7.18, 4.21, 4.23], [4.73, 2.16, 8.22], [1.02, 4.84, 2.41], [9.68, 0.31, 4.71], [5.87, 2.11, 9.02], [0.76, 6.16, 3.06], [5.67, 5.88, 3.34], [3.48, 8.01, 9.44], [5.51, 3.66, 6.38], [1.08, 8.42, 2.02], [2.86, 4.57, 3.96], [5.95, 4.96, 4.27], [7.24, 8.12, 10.01], [6.9, 3.84, 6.62], [4.01, 2.49, 4.04], [3.45, 1.26, 10.08], [5.29, 0.3, 2.92], [7.81, 8.34, 6.85], [5.94, 8.43, 9.48], [6.95, 8.98, 4.64], [9.39, 5.46, 8.18], [7.29, 1.56, 0.45], [2.37, 5.57, 4.81], [7.29, 3.96, 8.01], [3.93, 3.8, 4.44], [7.65, 8.1, 5.54], [7.61, 5.48, 9.96], [3.17, 6.08, 5.9], [1.37, 0.17, 1.01], [2.57, 2.95, 2.11], [4.6, 1.2, 0.61], [7.39, 6.9, 1.67], [4.86, 7.65, 9.14], [2.12, 4.09, 2.83], [1.66, 7.1, 2.25], [7.6, 6.8, 0.2], [1.83, 2.6, 0.96], [6.4, 5.84, 2.06], [0.16, 8.44, 5.29], [7.77, 2.96, 10.2], [7.9, 5.26, 8.49], [8.76, 2.84, 2.94], [0.45, 9.39, 0.2], [3.68, 9.54, 6.04], [10.06, 8.46, 1.17], [0.18, 9.43, 4.33], [0.51, 2.66, 6.67]], "H": [[5.71, 9.48, 9.59], [3.93, 9.0, 0.91], [2.72, 9.11, 6.34], [9.62, 8.67, 8.92], [6.25, 0.01, 6.19], [2.66, 1.76, 8.18], [0.36, 3.17, 9.87], [2.65, 7.18, 2.72], [2.82, 6.92, 6.47], [4.13, 3.84, 0.32], [9.97, 7.5, 0.66], [10.03, 8.78, 6.22], [8.83, 9.83, 2.26], [7.36, 6.04, 7.93], [9.75, 6.4, 8.61], [5.12, 6.16, 6.74], [8.83, 2.86, 9.95], [4.1, 8.91, 5.26], [2.7, 7.57, 8.83], [9.55, 5.5, 7.1], [7.39, 1.46, 1.53], [4.83, 4.84, 9.37], [5.63, 5.84, 1.28], [8.36, 1.91, 3.33], [10.16, 1.25, 4.51], [8.79, 3.77, 5.59], [9.95, 5.2, 0.82], [4.77, 6.49, 3.41], [0.74, 1.33, 2.8], [8.45, 2.06, 7.96], [3.72, 5.56, 0.25], [1.53, 0.35, 6.3], [1.83, 6.66, 1.27], [8.04, 7.18, 5.11], [8.74, 0.28, 4.15], [1.43, 1.41, 9.64], [0.56, 9.75, 8.38], [1.95, 3.18, 5.23], [3.57, 3.07, 6.73], [9.59, 3.13, 3.6], [0.97, 6.94, 6.44], [3.1, 4.45, 9.32], [9.4, 0.29, 5.77], [10.29, 3.59, 6.57], [5.01, 6.64, 8.76], [7.47, 9.24, 7.33], [5.57, 8.96, 1.58], [8.35, 7.65, 7.48], [6.89, 9.67, 1.02], [9.18, 2.68, 1.96], [10.0, 4.65, 8.59], [4.34, 9.47, 6.91], [0.98, 1.05, 7.9], [10.02, 6.45, 2.93]]}}, "density": {"method": "It's an input.", "g_per_cm3": 1.63}, "pressure": {"method": "The static pressure at that density, in r²SCAN+rVV10 by our DFT code.", "known_error": "It was within 1.5 GPa of VASP's in 19 films. It depends on the quench, and isn't a prediction of a deposited film's stress.", "gpa": 3.3}, "thermal_conductivity": {"method": "Calculated by the harmonic theory of Allen and Feldman, in r²SCAN+rVV10 without spin, by our plane-wave PAW DFT code. That relaxed the cell's atoms again at its volume, to 0.003 eV/Å, and found its force constants by perturbation theory, at 500 eV and the k-point (¼, ¼, ¼). They were interpolated to 4×4×4 wavevectors. The long-ranged forces of the Born charges are left out in this cell, where the filled and empty levels at that k-point, which may be a defect's, lie within 0.5 eV, and the levels there are smeared by 0.05 eV. A mode's diffusivity sums its couplings to the others by the heat flux, and we gave that sum's delta function a Gaussian's standard deviation of 2.5 meV, which is four spacings of the lower half of the modes. The modes have Bose–Einstein statistics, and the structure is frozen at every temperature. Anharmonicity, the long free paths of sound waves, any electrons' heat and a film's interfaces are left out.", "known_error": "It failed its check, and can read far too low. For 17 films of silicon nitride, silicon and carbon at room temperature, it gave a median 0.7 of the measured value, and 0.4 to 1.0 for eight in ten. It told them apart no better than one constant does. Hydrogenated silicon came out at a third of the measured value, and a bulk diamond-like carbon at under a tenth. Three carbon films read 0.8 to 1.5 at room temperature, and 0.4 to 0.9 at 100 K.", "at_300_k_w_per_m_k": 0.785, "along_x_y_and_z_at_300_k_w_per_m_k": [0.668, 0.822, 0.864], "by_temperature_w_per_m_k": {"100 K": 0.299, "150 K": 0.45, "200 K": 0.581, "250 K": 0.692, "300 K": 0.785, "400 K": 0.926, "500 K": 1.02, "600 K": 1.09}}, "notes_on_the_results": {"remarks": ["At this density 1 of the 6 melts ended with a large hole, or with no network that runs through the cell in all three directions, and is left out.", "The cells together hold free molecules, which a real film might lose: 1 C4H8, 1 CH4."]}, "run_times": ["r²SCAN+rVV10 relaxation, perturbation theory and Allen–Feldman sums in our DFT code (139 atoms): 686 s on 16 vCPUs (AMD EPYC)."]}